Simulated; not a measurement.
{"formula": "Sr2GeBr6", "space_group": "P2_1/c", "property": "spin–orbit splittings at the band edges", "method": {"name": "r²SCAN with spin–orbit coupling", "program": "dft", "known_error": "In our tests on 11 semiconductors with no atom heavier than tellurium, r²SCAN's split-off energies were typically 5% under the measured ones (in Carrier and Wei, arXiv:cond-mat/0403409), while its gaps are usually too narrow, and its spin splittings have had only one test against measurement (Sakano et al., arXiv:1205.3005)."}, "notes": ["The bands, and so the gap, were made self-consistent with spin–orbit coupling, with no atom moved.", "The crystal has an inversion, which with time reversal keeps every level twofold, so no band's spins are split.", "Coordinates of k are in the reciprocal axes of the conventional cell.", "The remaining notes are on the crystal's structure and ground state.", "The gap of a halide in r²SCAN+rVV10 is typically 25 to 35% too narrow, by our tests."], "values": {"r²SCAN_gap_without_the_coupling_eV": 3.49, "r²SCAN_gap_with_the_coupling_eV": 3.46, "valence_top_at": "Γ", "conduction_bottom_at": "zone-boundary point k = (0.5, 0, 0)", "valence_spin_splitting_meV": 0, "valence_spin_splitting_coefficient_α_eV_Å": 0, "conduction_spin_splitting_meV": 0, "conduction_spin_splitting_coefficient_α_eV_Å": 0}, "structure": {"cell": {"a": 6.884, "b": 7.938, "c": 12.044, "beta": 123.9}, "sites": [["Sr", "4e", 0.2905, 0.1121, 0.7487], ["Ge", "2a", 0, 0, 0], ["Br", "4e", 0.1318, 0.0338, 0.2614], ["Br", "4e", 0.2227, 0.6864, 0.0591], ["Br", "4e", 0.3992, 0.1761, 0.0629]], "relaxed_in": "r²SCAN+rVV10", "starting_structure": "a calculated one from the Alexandria database"}, "ground_state": {"method": "r²SCAN+rVV10", "program": "dft", "energy_above_hull_meV_per_atom": 11, "magnetic_order": "none"}, "notes_on_the_results": {"notes": ["Without the coupling, neither edge is a threefold level that lies clear of the other bands, so no split-off energy is given."]}, "run_times": {"this_property": ["r²SCAN single point (18 atoms, 24 k-points): 15 s on 4 vCPUs (Intel Xeon).", "r²SCAN single point (18 atoms, 72 k-points): 14 s on 16 vCPUs (Intel Xeon).", "r²SCAN single point with band energies, 2 runs (18 atoms, 24 k-points): 15 s (bands at 30 k-points) and 17 s (bands at 54 k-points) on 16 vCPUs (Intel Xeon).", "r²SCAN+SOC single point with band energies (18 atoms, 24 k-points, with a search for the band edges over many further k-points): 44 s on 16 vCPUs (Intel Xeon).", "Together these used 25 vCPU-minutes."]}}